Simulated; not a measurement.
{"formula": "Eu2CrH6", "space_group": "Fm-3m", "property": "magnetic ground state among collinear orders", "method": {"name": "r²SCAN", "program": "dft", "known_error": "On metals of V to Ni other than oxides and halides in our tests, it told rightly whether a magnet has a net moment or is an antiferromagnet in 82 of 96, made strong magnets' net moments 14% too large on average, and gave moments to 13 of 22 that have no magnetic order. Its competing phases and elements may have used any of our builds. Put on one zero, their energies agreed within 0.13 meV per atom in nine of ten, but about one magnetic run in fifty ended in another state."}, "notes": ["The moments are spins alone, and a site's is that within a sphere whose radius is about 0.4 of its atom's shortest bond.", "The polarisation is averaged over about 0.1 eV.", "r²SCAN can make the volume of a compound of divalent Eu 5% too small.", "r²SCAN can give a metal moments that are too large, or that the real one lacks, and can choose the wrong order.", "r²SCAN puts the magnetic metals Cr, Fe and Co too low in energy beside many of their compounds, so this crystal's energy above the hull may be too high."], "caution": "Some of these results are doubtful; see the notes after them.", "structure": {"cell": {"a": 7.393}, "sites": [["Eu", "8c", 0.25, 0.25, 0.25], ["Cr", "4a", 0, 0, 0], ["H", "24e", 0.234, 0, 0]], "relaxed_in": "r²SCAN", "starting_structure": "a calculated one, made by putting other elements into a structure from the Materials Project or the Crystallography Open Database and relaxing it with the learned potential PET-OMat"}, "values": {"magnetic_order": "ferrimagnetic", "kind_of_order_is_decided_in_this_method": true, "net_moment_μB_per_formula_unit": 12.0, "magnetisation_T": 1.38, "site_moments_μB": {"Eu": 6.71, "Cr": -1.5}, "spin_polarisation_at_fermi_level_percent": 100, "whole_band_gap_of_the_insulating_spin_eV": 2.62, "list_of_orders": [{"order": "the ground state's order (spins opposed in none of the Cr–Cr pairs at 5.27 Å, none of the Eu–Eu pairs at 3.72 Å and all of the Cr–Eu pairs at 3.22 Å)", "energy_meV_per_magnetic_atom": -109}, {"order": "spins opposed in half of the Cr–Cr pairs at 5.27 Å, half of the Eu–Eu pairs at 3.72 Å and 3/4 of the Cr–Eu pairs at 3.22 Å", "energy_meV_per_magnetic_atom": -67}, {"order": "spins opposed in 2/3 of the Cr–Cr pairs at 5.27 Å, 2/3 of the Eu–Eu pairs at 3.72 Å and half of the Cr–Eu pairs at 3.22 Å", "energy_meV_per_magnetic_atom": -56}, {"order": "parallel spins", "energy_meV_per_magnetic_atom": 0}]}, "ground_state": {"method": "r²SCAN", "program": "dft", "energy_above_hull_meV_per_atom": 5}, "notes_on_the_results": {"notes": ["By their coarse meshes of k-points, the list's energies can be several meV off.", "Spins are opposed in all of the Cr–Eu pairs at 3.20 Å and in none of the Eu–Eu pairs at 3.70 Å.", "This is the lowest state found from 12 collinear starts. The list's distances and energies, per Eu or Cr atom, are from rougher runs with fewer k-points, on the structure relaxed from parallel spins. With the two compared states relaxed and with the full k-points, this state lies 111 meV per Eu or Cr atom below parallel spins. The list leaves out further states, from −49 up.", "It is a half-metal, with its gap in the minority spin. r²SCAN puts europium's filled 4f states too high, which often closes a gap, and then makes its magnetic order and spin polarisation unreliable. In that functional the crystal's electrons nearly fill whole bands, so the real one may well be a semiconductor."]}}